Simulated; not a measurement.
{"formula": "MgIr4ZnGa2", "space_group": "P4/mmm", "property": "Mössbauer parameters", "of": {"nucleus": "193Ir"}, "method": {"name": "r²SCAN", "program": "dft", "known_error": "In our tests its isomer shifts missed 7 measured ones by 0.12 mm/s on average, of a range of 2.5, but none was in an alloy."}, "notes": ["The parameters are for atoms at rest. They are calculated with harder PAW data than usual. Velocities are for the γ ray of 73 keV.", "The isomer shift is against Ir metal, from the density at the nucleus by a straight line that is fitted to the measured shifts of 7 sites. So few sites make the known error itself unsure, and five of them are complex ions, which we calculated in salts of our own choice. We have compared this nucleus's splitting with measurement in only one oxide, where they agreed.", "Spin–orbit coupling is left out, which can move the gradients at and beside Ir. In our tests it moved some heavy elements' by next to nothing, and Bi's in Bi₂Se₃ by over half."], "caution": "Some of these results are doubtful; see the notes after them.", "structure": {"cell": {"a": 4.275, "c": 6.05}, "sites": [["Mg", "1a", 0, 0, 0], ["Ir", "4i", 0, 0.5, 0.2553], ["Zn", "1d", 0.5, 0.5, 0.5], ["Ga", "1b", 0, 0, 0.5], ["Ga", "1c", 0.5, 0.5, 0]], "relaxed_in": "r²SCAN", "starting_structure": "a calculated one from the Open Quantum Materials Database"}, "values": {"sites": {"Ir": {"isomer_shift_mm_per_s": -1.04, "quadrupole_splitting_mm_per_s": null}}}, "ground_state": {"method": "r²SCAN", "program": "dft", "energy_above_hull_meV_per_atom": 0, "magnetic_order": "none"}, "notes_on_the_results": {"notes": ["At Ir the quadrupole splitting comes out as 0.21 mm/s in size. That isn't given as a value, since a coarser mesh of k-points changes it by 0.11 mm/s."]}, "run_times": {"this_property": ["r²SCAN single point with electric field gradients (8 atoms, 3,528 k-points, 800 eV cutoff): 46 s on 16 vCPUs (AMD EPYC).", "r²SCAN single point with electric field gradients (8 atoms, 1,694 k-points, 800 eV cutoff): 90 s on 4 vCPUs (AMD EPYC).", "Together these used 18 vCPU-minutes."]}}